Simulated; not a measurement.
{"formula": "CaPt2In7", "space_group": "I4/mmm", "property": "electric field gradients and quadrupole couplings", "method": {"name": "r²SCAN", "program": "dft", "known_error": "These runs use's own PAW data, which differ from the ground state's."}, "notes": ["The gradients are for atoms at rest. Vzz is the tensor's principal value of largest size. A coupling is the size of eQVzz/h, for the isotope's tabulated quadrupole moment Q (Stone, IAEA, INDC(NDS)-0833, 2021). A site's number counts its element's sites in the structure's order.", "Spin–orbit coupling is left out, which can move the gradients at and beside Pt and In. In our tests it moved some heavy elements' by next to nothing, and Bi's in Bi₂Se₃ by over half.", "We haven't compared a gradient at Pt with measurement, so the known error doesn't cover it."], "caution": "Some of these results are doubtful; see the notes after them.", "structure": {"cell": {"a": 4.623, "c": 21.673}, "sites": [["Ca", "2a", 0, 0, 0], ["Pt", "4e", 0, 0, 0.175], ["In", "2b", 0, 0, 0.5], ["In", "4d", 0, 0.5, 0.25], ["In", "8g", 0, 0.5, 0.1062]], "relaxed_in": "r²SCAN", "starting_structure": "a calculated one, made by putting other elements into a structure from the Materials Project or the Crystallography Open Database and relaxing it with the learned potential PET-OMat"}, "values": {"sites": {"Ca": {"Vzz_1e21_V_per_m2": 0.67, "asymmetry": 0.0, "isotope": "43Ca", "quadrupole_coupling_size_MHz": 0.666, "highest_NQR_line_MHz": 0.143}, "Pt": {"Vzz_1e21_V_per_m2": -1.45, "asymmetry": 0.0, "Vzz_axis": "along c"}, "In1": {"Vzz_1e21_V_per_m2": 6.54, "asymmetry": 0.0, "isotope": "115In", "quadrupole_coupling_size_MHz": 122, "highest_NQR_line_MHz": 20.4}, "In2": {"Vzz_1e21_V_per_m2": -2.83, "asymmetry": 0.0, "isotope": "115In", "quadrupole_coupling_size_MHz": 52.8, "highest_NQR_line_MHz": 8.8}, "In3": {"Vzz_1e21_V_per_m2": 17.1, "asymmetry": 0.46, "isotope": "115In", "quadrupole_coupling_size_MHz": 320, "highest_NQR_line_MHz": 52.4}}}, "ground_state": {"method": "r²SCAN", "program": "dft", "energy_above_hull_meV_per_atom": 5, "magnetic_order": "none"}, "notes_on_the_results": {"notes": ["At Pt, a coarser mesh of k-points changes the gradient by 11%.", "By Löwdin's projections in the DFT code, Pt's d orbitals hold 9.09 electrons, and dxy + dx²−y² − (dxz + dyz)/2 − dz² is −0.03, with z along the axis of Vzz. These counts move charge from anions to cations, so they compare only between sites with like neighbours, and to about 0.03 electron. A positive imbalance makes Vzz more positive, but uneven p orbitals, which aren't counted, often outweigh it.", "The gradient at Pt is what is left of large parts that cancel.", "At Ca, In1, In2 and In3, a coarser mesh of k-points may change the gradient by up to a quarter, or by 0.04 × 10²¹ V/m² where it is small."]}, "run_times": {"this_property": ["r²SCAN single point with electric field gradients (10 atoms, 1,944 k-points): 46 s on 4 vCPUs (Intel Xeon).", "r²SCAN single point with electric field gradients on a coarser k-mesh as a check (10 atoms, 800 k-points): 55 s on 4 vCPUs (Intel Xeon).", "r²SCAN single point (10 atoms, 512 k-points): 34 s on 4 vCPUs (AMD EPYC).", "Together these used 9.0 vCPU-minutes."]}}